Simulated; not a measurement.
{"formula": "Ca3RhZn", "space_group": "Pmmn", "property": "electric field gradients and quadrupole couplings", "method": {"name": "r²SCAN", "program": "our DFT code", "known_error": "In our tests on 74 crystals, 83 quadrupole couplings of various elements lay typically 10% from the measured ones, and within 25% four times in five, though small ones can be far off."}, "notes": ["The gradients are for atoms at rest. Vzz is the tensor's principal value of largest size. A coupling is the size of eQVzz/h, for the isotope's tabulated quadrupole moment Q (Stone, IAEA, INDC(NDS)-0833, 2021). A site's number counts its element's sites in the structure's order."], "caution": "Some of these results are doubtful; see the notes after them.", "structure": {"origin_choice": 2, "cell": {"a": 4.34, "b": 9.223, "c": 6.618}, "sites": [["Ca", "2a", 0.25, 0.25, 0.2382], ["Ca", "4e", 0.25, 0.0543, 0.7788], ["Rh", "2b", 0.25, 0.75, 0.0545], ["Zn", "2b", 0.25, 0.75, 0.4264]], "relaxed_in": "r²SCAN", "starting_structure": "a calculated one from the Alexandria database"}, "values": {"sites": {"Ca1": {"Vzz_1e21_V_per_m2": 4.1, "asymmetry": 0.0, "isotope": "43Ca", "quadrupole_coupling_size_MHz": 4.05, "highest_NQR_line_MHz": 0.868}, "Ca2": {"Vzz_1e21_V_per_m2": 1.39, "asymmetry": 0.01, "isotope": "43Ca", "quadrupole_coupling_size_MHz": 1.37, "highest_NQR_line_MHz": 0.293}, "Rh": {"Vzz_1e21_V_per_m2": 4.77, "asymmetry": 0.44}, "Zn": {"Vzz_1e21_V_per_m2": -4.72, "asymmetry": 0.29, "Vzz_axis": "along c (towards a neighbouring Rh)", "isotope": "67Zn", "quadrupole_coupling_size_MHz": 13.9, "highest_NQR_line_MHz": 4.11}}}, "ground_state": {"method": "r²SCAN", "program": "our DFT code", "energy_above_hull_meV_per_atom": 36, "magnetic_order": "none"}, "repeats": [{"of": "a calculation of field gradients", "report": ["Electric field gradients at Zn, by VASP in r²SCAN, for the crystal at rest. Vzz is the tensor's principal value of largest size, in 10²¹ V/m², and η its asymmetry. C_Q is the size of eQVzz/h, for ⁶⁷Zn, which has spin 5/2 and Q = +122 mb. Every atom is held where it was in our DFT code's calculation of the field gradients.", "Zn: Vzz = −4.54 along c (towards a neighbouring Rh) and η = 0.20, so ⁶⁷Zn has C_Q = 13.4 MHz and its highest NQR line at 3.98 MHz.", "Vzz at other sites: Ca1 +4.00, Ca2 +1.35, Rh +5.05.", "In our tests in r²SCAN, gradients of over 10²¹ V/m² differed between the two codes by 2.5% in the median, and by 14% or more at one site in ten.", "The number of sites follows from the structure, which the repeat holds, so it isn't checked."]}], "notes_on_the_results": {"notes": ["At Ca1, Ca2 and Rh, a coarser mesh of k-points may change the gradient by up to a quarter, or by 0.04 × 10²¹ V/m² where it is small."]}, "run_times": {"this_property": ["Our DFT code, r²SCAN single point with electric field gradients, 2 runs (10 atoms): 17 s (700 k-points) and 46 s (1,540 k-points) on 16 vCPUs (Intel Xeon)."]}}